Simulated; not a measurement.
{"formula": "FeSiO3", "space_group": "Pbca", "property": "relaxed structure and ground state", "method": {"name": "rev-vdW-DF2", "program": "VASP 6.6.1", "in_general": "The crystal is relaxed with density functional theory in VASP, a plane-wave PAW code, using rev-vdW-DF2, a nonlocal van der Waals functional, with spin. DFT starts from a learned potential's guess (PET-MAD or PET-OMat) where that lies near the starting structure, and from the starting structure too where the guess goes far. A few collinear magnetic orders are tried wherever a moment survives, and the relaxation keeps the starting symmetry unless such an order lowers it. All this is at 0 K, for perfectly ordered crystals, without zero-point energy, spin–orbit coupling or a Hubbard U. VASP gives the energies, forces and stresses, and our own optimiser moves the atoms and the cell, with the stress corrected for the finite cutoff.", "caveats": ["This functional's exchange is a GGA's, which makes a magnetic insulator's gap far too narrow, or closes it. In our test rev-vdW-DF2 gave NiCl₂ 1.0 eV, where HSE06 gave 4.2.", "The ground state's runs didn't search the filling of the open d or f shell, so a state of lower energy, perhaps with a gap, may have been missed."]}, "notes": ["This functional's exchange is a GGA's, which makes a magnetic insulator's gap far too narrow, or closes it. In our test rev-vdW-DF2 gave NiCl₂ 1.0 eV, where HSE06 gave 4.2."], "values": {"volume_Å3_per_atom": 11.1, "density_g_per_cm3": 3.95, "formation_energy_eV_per_atom": -2.12, "band_gap_eV": 0.0, "magnetic_order": "antiferromagnetic", "net_spin_moment_μB_per_formula_unit": 0.0, "largest_atomic_spin_moment_μB": 3.37}, "structure": {"cell": {"a": 5.313, "b": 19.046, "c": 8.776}, "sites": [["Fe", "8c", 0.0884, 0.1249, 0.1742], ["Fe", "8c", 0.0926, 0.1228, 0.4606], ["Si", "8c", 0.096, 0.7205, 0.6594], ["Si", "8c", 0.2104, 0.0329, 0.8372], ["O", "8c", 0.1053, 0.6931, 0.161], ["O", "8c", 0.1186, 0.6854, 0.4912], ["O", "8c", 0.0773, 0.5571, 0.7096], ["O", "8c", 0.1607, 0.193, 0.7576], ["O", "8c", 0.2128, 0.5687, 0.9986], ["O", "8c", 0.2094, 0.5538, 0.338]], "relaxed_in": "rev-vdW-DF2", "starting_structure": "a measured one from the Crystallography Open Database", "before_relaxation": {"space_group": "Pbca", "cell": {"a": 5.239, "b": 18.417, "c": 9.073}, "sites": [["Fe", "8c", 0.1259, 0.1242, 0.1539], ["Fe", "8c", 0.1338, 0.1223, 0.5145], ["Si", "8c", 0.0486, 0.7276, 0.661], ["Si", "8c", 0.211, 0.0268, 0.8346], ["O", "8c", 0.039, 0.6847, 0.166], ["O", "8c", 0.06, 0.6881, 0.5039], ["O", "8c", 0.084, 0.5523, 0.7027], ["O", "8c", 0.182, 0.1977, 0.736], ["O", "8c", 0.193, 0.567, 0.9804], ["O", "8c", 0.215, 0.5611, 0.3374]]}}, "measured": ["Measured at an unlisted temperature: a = 5.239 Å, b = 18.417 Å and c = 9.073 Å (Hugh-Jones et al., Physics and Chemistry of Minerals, 1997; COD 9006422). That crystal was made under high pressure. The relaxed volume is 1.4% larger. In the measured cell, the relaxed fractional coordinates put the farthest atom 0.54 Å from its measured place."], "notes_on_the_results": {"notes": ["Relaxed FeSiO₃: space group Pbca, 80 atoms in the primitive cell, 11.10 Å³ per atom, 3.95 g/cm³", "Neighbours: Fe1 has 6 O at 2.08 to 2.25 Å and 1 Fe at 2.51 Å [FeO₆ octahedron, angles 84 to 99°]. Fe2 has 4 O at 1.95 to 2.01 Å and 1 Fe at 2.51 Å [FeO₄, with angles of 91 to 161°]. Si1 and Si2 have 4 O at 1.62 to 1.65 Å [SiO₄ tetrahedron, angles 106 to 115°]. O1 and O6 have 1 Si at 1.65 Å and 3 Fe at 2.00 to 2.25 Å. O2 and O5 have 1 Si at 1.62 to 1.63 Å and 2 Fe at 1.95 to 2.15 Å. O3 and O4 have 2 Si at 1.63 to 1.65 Å (136 to 142° apart). The shortest Fe–Si distance is 3.04 Å and Si–Si 3.07 Å.", "DFT ends in this structure from a learned potential's guess, which lay near the starting structure.", "Formation energy: −2.120 eV per atom, from ferromagnetic bcc Fe (space group Im-3m), Si (space group Fd-3m) and O₂ molecules.", "Magnetism: undecided, since the lowest states are too close to rank with confidence. One has a net moment of 4.0 μB per formula unit, and the results here are for another, which is antiferromagnetic, with no net moment. Spins are parallel out to 4.55 Å, and opposed in all of the Fe2–Fe2 pairs at 4.83 Å and in all of the Fe1–Fe2 pairs at 5.16 Å. The spins form alternating (010) layers, 4.8 Å apart. The moments within atomic spheres, whose radii are about 0.4 of each atom's shortest bond and so grow with it, are Fe1 ±3.37, Fe2 ±3.25, O1 ±0.15, O2 ±0.11, O5 ±0.10, O6 ±0.14 μB. A doubled cell would be over our limit of 80 atoms, so spins that are one cell apart were parallel in every start.", "This is the lowest state found from nine collinear starts. On the structure relaxed from parallel spins, rougher runs with fewer k-points give the states these energies in meV per Fe, by the share of pairs that are opposed: this order (none of Fe1–Fe2 at 2.51 Å, none at 2.89 Å, all of Fe2–Fe2 at 4.83 Å and all of Fe1–Fe2 at 5.16 Å), −3.7; none of Fe1–Fe2 at 2.51 Å, none at 2.89 Å, all of Fe2–Fe2 at 4.83 Å and none of Fe1–Fe2 at 5.16 Å, −2.0; none of Fe1–Fe2 at 2.51 Å, none at 2.89 Å, none of Fe2–Fe2 at 4.83 Å and all of Fe1–Fe2 at 5.16 Å, −1.7; parallel, 0; all of Fe1–Fe2 at 2.51 Å, all at 2.89 Å, none of Fe2–Fe2 at 4.83 Å and all of Fe1–Fe2 at 5.16 Å, +310. With the full k-points, and relaxed only where that promised a gain, this state lies 3.7 meV per Fe below parallel spins. Relaxing this order promised next to no gain, so its structure is the one to which the parallel start relaxed. The list leaves out further states, from +123 up.", "Band gap (rev-vdW-DF2): none, or under 0.05 eV, as the valence and conduction bands touch or nearly do. They are at most 0.03 eV apart, and the search goes no further. The density of states at the Fermi level, averaged over about 0.1 eV, is 0.11 per eV per atom."]}, "run_times": {"this_calculation": ["The learned potential PET-OMat, first guess at the structure, which DFT may not use (80 atoms): 17 s on 4 vCPUs (AMD EPYC).", "VASP, rev-vdW-DF2 single point, 12 runs (80 atoms): from 13 min (16 k-points, light settings) to 94 min (64 k-points, spin-polarised) on 32 vCPUs, summing to 6.7 h.", "The learned potential PET-OMat, finite-difference Hessian to precondition DFT's relaxation (80 atoms): 29 s on 4 vCPUs (AMD EPYC).", "VASP, rev-vdW-DF2 relaxation (80 atoms, 24 k-points, spin-polarised, 14 steps): 8.8 h on 32 vCPUs (AMD EPYC).", "VASP, rev-vdW-DF2 single point with band energies (80 atoms, 64 k-points, bands at 109 k-points, spin-polarised): 7.3 h on 32 vCPUs (AMD EPYC).", "Together these used 729 vCPU-hours."]}}